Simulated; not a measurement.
{"formula": "In2SnO5", "space_group": "Pnma", "property": "band gap", "method": {"name": "HSE06, without phonons or spin–orbit coupling, but for the values that name the coupling", "program": "dft", "known_error": "In our tests on 31 oxides and halides of Zn, Cd, Ga, In, Ge, Sn or Sb, HSE06's gap was nearly always narrower than the measured one, by 0.55 eV on average."}, "notes": ["The change that spin–orbit coupling makes to the gap is from HSE06 made self-consistent with it.", "Coordinates of k are in the reciprocal axes of the conventional cell."], "structure": {"cell": {"a": 7.239, "b": 3.675, "c": 15.129}, "sites": [["In", "4c", 0.0914, 0.25, 0.092], ["In", "4c", 0.1479, 0.25, 0.7395], ["Sn", "4c", 0.1214, 0.25, 0.4269], ["O", "4c", 0.3033, 0.25, 0.3273], ["O", "4c", 0.3568, 0.25, 0.5078], ["O", "4c", 0.3862, 0.25, 0.1528], ["O", "4c", 0.4101, 0.25, 0.6838], ["O", "4c", 0.4263, 0.25, 0.9588]], "relaxed_in": "r²SCAN", "starting_structure": "a calculated one from the Alexandria database"}, "values": {"band_gap_eV": 2.51, "gap_type": "indirect", "valence_top_at": "zone-boundary point k = (0, 0.5, 0.5)", "conduction_bottom_at": "Γ", "least_direct_gap_eV": 2.65, "least_direct_gap_at": "Γ", "band_gap_with_spin_orbit_eV": 2.51, "least_direct_gap_with_spin_orbit_eV": 2.65}, "ground_state": {"method": "r²SCAN", "program": "dft", "energy_above_hull_meV_per_atom": 77, "band_gap_eV": 1.6, "band_gap_with_spin_orbit_eV": 1.6, "magnetic_order": "none"}, "run_times": {"this_property": ["HSE06 single point with band energies (32 atoms, 24 k-points, bands at 4 k-points): 64 s on 16 vCPUs (AMD EPYC).", "HSE06 single point (32 atoms, 18 k-points): 18 s on 16 vCPUs (AMD EPYC).", "HSE06+SOC single point (32 atoms, 18 k-points): 2.6 min on 32 vCPUs (Intel Xeon).", "Together these used 1.8 vCPU-hours."]}}